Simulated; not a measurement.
{"property": "binding of a point defect to a dislocation", "host": "AlP", "host_structure": "zinc-blende", "dislocation": "30° Shockley partial", "burgers_vector": "1/6⟨112⟩, 2.24 Å long", "line": "⟨110⟩", "glide_plane": "{111}", "core": "P core", "form": "glide set, with its core atoms paired along the line", "defect": "As in place of P", "series": ["Substitutes for P, and its vacancy, at the 30° Shockley partial (P core) in AlP, by defect", "As in place of P at the dislocations of AlP, by dislocation"], "definition": "The defect's energy in the perfect crystal less that at its best place found at the core, each over the same cell without it, so that a positive value means attraction. The defect is defined by the atoms added and removed, and may take any shape. The main value has the Fermi level at the middle of each method's own gap, and on each side the charge that HSE06 makes stable there, among those found. The cores' own bands keep their filling.", "cell": "A periodic cell of 576 atoms, 15.5 Å long along the line, has two straight dislocations of opposite sign, joined by a ribbon of intrinsic stacking fault. Each lies 19 Å from the nearest other, and the cell was strained to cancel its mean stress, except along the line. The two cores are chemically unlike, and can carry opposite charges, which shifts each one's electrostatic potential. One dislocation takes the defect.", "method": "Plane-wave PAW DFT in our DFT code, at 0 K, with no vibrations or spin–orbit coupling. Every run has a cutoff of 330 eV (the middle of its fade, and below the program's default for many elements) and Gaussian smearing of 0.01 eV. r²SCAN relaxed the structures, at its own lattice. The values in HSE06 and a dielectric-dependent r²SCAN hybrid (13.6% exact exchange, which is 1/ε∞ in r²SCAN) are single points on those. Each supercell's energy follows our DFT code's search for lower electronic states, magnetic ones included. The reference is a perfect supercell of 576 atoms with the same length along the line. Forces are under 0.02 eV/Å, at the k-point (¼, ¼, ¼). Charged cells have Kumagai and Oba's correction, with r²SCAN's static permittivity (a mean of 9.5), and the two cells are aligned by the potential at the atoms farthest from the cores. A charge counts only where our own test finds its carriers bound to the defect, and not spread through the cell or along a core. A carrier that only a hybrid's own relaxation would trap is missed.", "search": "At the core the learned potential PET-MAD made 62 relaxations, from unlike sites and from random leaps. At each charge of the main search another learned potential relaxed 41 starts. DFT relaxed 17 structures: the lowest of those and some sites picked for their strain or bonding, and at other charges its own lowest and some with a bond opened. The perfect crystal was searched likewise, with 3 in DFT.", "known_errors": "This kind of calculation missed its small check against measurements. In Si, r²SCAN binds neutral O 44% and neutral B 90% more strongly than measured, and neutral Au 53% more weakly, though measurements average over sites. A weaker check of sites, mostly against images of nitride alloys, passed with 9 of 10: in eight cases in GaN, AlN and diamond (four from one experiment) r²SCAN puts the solute on the observed side of the core, as its size alone would, and in GaN it picks the dislocation that gathers more Al, but not the one that gathers more Mg. Binding energies in other hosts, and the charge levels, are unchecked. In 15 repeats, a cell with 1.8 times the atoms changed r²SCAN's binding by 0.025 eV (3%) on average, and by up to 0.08 eV (20%) for a charged dopant in GaAs. In 5, a longer line changed it by 0.016 eV (1%) on average. In 29 random cases, two searches from different seeds, one twice as wide and neither with exchanges of atoms, gave main values within 0.05 eV in 25. For a vacancy and an interstitial in SiC they differed by 0.6 and 0.7 eV (19 and 66%). In 6 cases the energy at some charge differed by over 0.1 eV, so the other charges and the levels are less sure. On 67 bindings in 14 semiconductors, r²SCAN in VASP differed by 0.024 eV (2%) on average, and at most by 0.18 eV (43%), for Cu in InP. That leaves out five in which VASP ended in another spin state, and those in which it gave no value. In 58 tests of r²SCAN, PBEsol and RPBE on small cells, these settings gave forces within 0.5% of those at 600 eV with the default cores.", "doubts": ["Some of these results are doubtful; see the notes after them."], "charge": {"at_the_core": 0, "in_the_perfect_crystal": 0}, "binding_energy_eV": {"r²SCAN": 0.1, "HSE06": 0.1, "dielectric-dependent r²SCAN hybrid": 0.1}, "by_charge": {"+2": {"r²SCAN at the core": "changes the other dislocation's bonds, probably by passing carriers to it", "r²SCAN in the perfect crystal": "leaves holes in a band"}, "0": {"r²SCAN at the core": "4 Al at 2.46–2.48 Å, 0.0 μB", "r²SCAN in the perfect crystal": "4 Al at 2.43 Å, 0.0 μB", "binding_eV": {"r²SCAN": 0.1, "HSE06": 0.1}}, "−2": {"r²SCAN at the core": "4 Al at 2.46–2.48 Å, 0.0 μB, but not stable while the clean core is neutral, so the core itself may hold these carriers", "r²SCAN in the perfect crystal": "leaves electrons in a band"}}, "charge_levels": {"about": "Transitions between the charges that count, in eV above the perfect crystal's valence edge, so with no shallow, hydrogen-like ones. HSE06 has only the charges that r²SCAN makes stable, or nearly so, in or near its gap, at the core or in the crystal. The core's are given only within the window in which the clean core stays neutral, as judged by the clean array's bands and by opening a bond to trap two carriers.", "r²SCAN": {"crystal's_gap": 1.92, "in_the_perfect_crystal": "none found", "window": [1.04, 1.38], "at_the_core": "none found", "binding_eV_with_the_Fermi_level_at_the_window's_ends": [0.1, 0.13]}, "HSE06": {"crystal's_gap": 2.28, "in_the_perfect_crystal": "none found", "window": [1.08, 1.72], "at_the_core": "none found", "binding_eV_with_the_Fermi_level_at_the_window's_ends": [0.1, 0.13]}}, "by_place": {"about": "r²SCAN's binding at each unlike place that it relaxed, with the charge 0 there and in the perfect crystal. It leaves out 2 where the defect didn't hold that charge or the other dislocation changed, which may be lower.", "columns": ["x from the core's middle (Å)", "y", "the clean site's volume (% over the crystal's)", "nearest atoms", "binding (eV)"], "rows": [[-1.9, 2.6, 6.1, "4 Al at 2.46–2.48 Å", 0.1], [-3.2, -0.6, 4.8, "4 Al at 2.46–2.48 Å", 0.09], [1.5, 2.6, 4.6, "4 Al at 2.41–2.52 Å", 0.08], [-0.2, -0.7, 1.4, "1 P + 3 Al at 2.39–2.52 Å", 0.08], [-0.2, -0.7, 0.6, "1 P + 3 Al at 2.39–2.52 Å", 0.08], [9.4, 8.9, 0.0, "4 Al at 2.43–2.44 Å", 0.0, "between the dislocations"], [1.0, -3.9, -5.3, "4 Al at 2.39–2.42 Å", -0.11]]}, "structures_in_r²SCAN": {"about": "Of the main states. Atoms are given in Å from the guest, with z along the line, and at the core y normal to {111}. The crystal's nearest neighbours are 2.37 Å apart. A Löwdin charge depends on its basis, and suits only a comparison of the two places.", "clean_core": {"period_ang": 7.75, "in_7.75_ang_of_line": {"rings_of_3_4_5_or_7_atoms": {"5": 3}, "atoms_without_their_four_usual_neighbours": {"P bonded to 3 Al and 1 P": 2}}, "shortest_and_longest_bonds_ang": {"Al–P": [2.32, 2.46], "P–P": [2.28, 2.28]}, "least_and_greatest_bond_angle_deg": [90, 125]}, "at_the_core": {"ang_from_the_core's_middle": 3.2, "side": "away from the extra half-plane (stretched)", "clean_site's_Voronoi_volume_percent_over_the_crystal's": 6.1, "clean_site's_neighbours": {"Al": 4}, "nearest_atoms": "4 Al at 2.46–2.48 Å", "ang_off_its_site": 0.01, "host_atoms_that_moved_over_0.3_bonds": 0, "Lowdin_charge_e": -0.35, "moment_added_to_the_cell_muB": 0.0, "atoms": ["As 0.00 0.00 0.00", "Al -0.32 -2.38 -0.54", "Al -1.20 0.84 1.98", "Al -1.22 0.85 -1.97", "Al 2.34 0.77 0.34", "P -1.34 -3.15 1.49", "P 3.49 0.00 -1.55", "P -0.05 0.03 -3.87", "P -1.14 3.22 -1.83", "P 2.28 3.15 0.32", "P -0.05 0.03 3.91", "P -3.45 0.05 1.88", "P -1.13 3.21 2.04", "P -3.48 0.06 -2.00", "P 1.71 -3.33 -1.55", "P 3.45 -0.03 2.37", "Al 2.25 0.76 -3.53", "P -1.63 -3.15 -2.35", "Al -0.44 -2.30 3.56"]}, "in_the_perfect_crystal": {"nearest_atoms": "4 Al at 2.43 Å", "ang_off_its_site": 0.0, "host_atoms_that_moved_over_0.3_bonds": 0, "Lowdin_charge_e": -0.34, "moment_added_to_the_cell_muB": 0.0, "relaxation_volume_from_the_cell's_pressure_ang3": 4.4, "atoms": ["As 0.00 0.00 0.00", "Al -1.15 0.81 1.98", "Al -1.15 0.81 -1.98", "Al 0.00 -2.43 0.00", "Al 2.29 0.81 0.00", "P 0.00 0.00 3.89", "P 0.00 0.00 -3.89", "P 1.12 -3.18 -1.95", "P 3.37 0.00 -1.95", "P 2.25 3.18 0.00", "P -1.12 3.18 -1.94", "P -2.25 -3.18 0.00", "P -3.37 0.00 -1.94", "P -1.12 3.18 1.95", "P -3.37 0.00 1.95", "P 3.37 0.00 1.95", "P 1.12 -3.18 1.95"]}}, "notes_on_the_results": {"doubts": ["In r²SCAN the clean cell would itself take up charge at that Fermi level, so the neutral line isn't the true reference there."]}, "run_times": ["r²SCAN relaxation of the host alone in the dipole's cell, with a search for lower electronic states, in our DFT code (576 atoms): 26 s on one H100.", "a search of a defect's sites and shapes, with the learned potential PET-MAD, 2 runs (576 atoms): 178 to 303 s each on 16 vCPUs (AMD EPYC 9755).", "r²SCAN relaxation of the defect in the dipole's cell, with a search for lower electronic states, in our DFT code, 17 runs (576 atoms): 26 to 128 s each on one H100.", "relaxations with a learned potential, and not DFT, 6 runs (576 atoms): 3 to 7 s each on one shared H100.", "r²SCAN relaxation of the host after the guest has left, in the dipole's cell, with a search for lower electronic states, in our DFT code, 2 runs (576 atoms): 38 to 170 s each on one H100.", "HSE06 single point of the defect in the dipole's cell, with a search for lower electronic states, in our DFT code, 2 runs (576 atoms): 53 s each on one H100.", "HSE06 single point of the host alone in the dipole's cell, with a search for lower electronic states, in our DFT code (576 atoms): 45 s on one H100.", "r²SCAN relaxation of carriers that the clean core traps, in the dipole's cell, with a search for lower electronic states, in our DFT code, 2 runs (576 atoms): 28 to 35 s each on one H100.", "HSE06 single point of carriers that the clean core traps, in the dipole's cell, with a search for lower electronic states, in our DFT code (576 atoms): 48 s on one H100.", "dielectric-dependent r²SCAN hybrid single point of the defect in the dipole's cell, with a search for lower electronic states, in our DFT code (576 atoms): 75 s on one H100.", "dielectric-dependent r²SCAN hybrid single point of the host alone in the dipole's cell, with a search for lower electronic states, in our DFT code (576 atoms): 65 s on one H100.", "r²SCAN relaxation of the host alone in the perfect supercell, with a search for lower electronic states, in our DFT code (576 atoms): 24 s on one H100.", "r²SCAN relaxation of the defect in the perfect supercell, with a search for lower electronic states, in our DFT code, 3 runs (576 atoms): 27 to 43 s each on one H100.", "HSE06 single point of the defect in the perfect supercell, with a search for lower electronic states, in our DFT code (576 atoms): 53 s on one H100.", "HSE06 single point of the host alone in the perfect supercell, with a search for lower electronic states, in our DFT code (576 atoms): 44 s on one H100.", "dielectric-dependent r²SCAN hybrid single point of the defect in the perfect supercell, with a search for lower electronic states, in our DFT code (576 atoms): 72 s on one H100.", "dielectric-dependent r²SCAN hybrid single point of the host alone in the perfect supercell, with a search for lower electronic states, in our DFT code (576 atoms): 68 s on one H100."]}